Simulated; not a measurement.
{"formula": "CeSi", "space_group": "Pnma", "property": "a calculation that gave no result", "of": "relaxed structure and ground state", "method": {"name": "OFR2", "program": "VASP 6.6.1", "in_general": "The crystal is relaxed with density functional theory in VASP, a plane-wave PAW code, using OFR2, a meta-GGA functional that takes the density's Laplacian in place of the orbitals' kinetic energy, with spin. DFT starts from a learned potential's guess (PET-MAD or PET-OMat) where that lies near the starting structure, and from the starting structure too where the guess goes far. A few collinear magnetic orders are tried wherever a moment survives, and the relaxation keeps the starting symmetry unless such an order lowers it. All this is at 0 K, for perfectly ordered crystals, without zero-point energy, spin–orbit coupling, a Hubbard U or long-range dispersion forces. VASP gives the energies, forces and stresses, and our own optimiser moves the atoms and the cell, with the stress corrected for the finite cutoff. In our tests 14 of 17 magnets with up to four atoms gave a result, for 4 to 38 core-hours each, and most larger ones hadn't after three hours on 16 CPUs. Its stress missed its energy's slope by enough to move the volumes of elemental H, Mn and Fe by 4 to 5%, and its forces on Zr were noisy by up to 0.08 eV/Å. Two elements that it doesn't take here converged in it to energies that seem too low by over 0.1 eV per atom, and a compound could do the same."}, "notes": ["Its times may leave out other runs that it had begun."], "structure": {"relaxed_in": null, "starting_structure": "a measured one from the Crystallography Open Database", "before_relaxation": {"space_group": "Pnma", "cell": {"a": 8.3, "b": 3.955, "c": 5.952}, "sites": [["Ce", "4c", 0.1794, 0.25, 0.113], ["Si", "4c", 0.0336, 0.25, 0.6205]]}}, "notes_on_the_results": {"notes": ["The electrons did not reach self-consistency."]}, "run_times": {"this_calculation": ["VASP, OFR2 single point (8 atoms, 36 k-points, spin-polarised, light settings): 5.9 min on 4 vCPUs (AMD EPYC).", "The learned potential PET-OMat, finite-difference Hessian to precondition DFT's relaxation (8 atoms): 9 s on 4 vCPUs (AMD EPYC).", "VASP, OFR2 relaxation, with its SCF unconverged, 2 runs (8 atoms, 108 k-points, spin-polarised): 26 to 46 min each on 16 vCPUs.", "VASP, check of an input that wasn't run, unfinished: 1 s on 16 vCPUs (Intel Xeon).", "Together these used 20 vCPU-hours."]}}